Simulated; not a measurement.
{"formula": "Rh5CuZn6", "space_group": "Immm", "property": "Bader charges", "method": {"name": "r²SCAN, with Bader's analysis of the density", "program": "our DFT code", "known_error": "In our tests on over 100 crystals, our DFT code's and VASP's mean charges of an element differed by 0.01 e in the median, and by about 0.3 e at most, in perchlorates, where our DFT code's match a calculation with all the electrons."}, "notes": ["A Bader charge is not an oxidation state: in a salt it's usually smaller, and in an alloy it also counts how the atoms share the space.", "Our own script averages the atoms' charges, and gives any maximum of the density on a bond between two like atoms of a non-metal or metalloid to those atoms.", "Electrons between the atoms, as in an electride, count as an atom's unless the density has a maximum there."], "values": {"mean_charges_e": {"Rh": -0.52, "Cu": 0.04, "Zn": 0.43}, "mean_basin_volumes_Å3": {"Rh": 16.3, "Cu": 12.2, "Zn": 10.7}}, "structure": {"cell": {"a": 4.183, "b": 6.014, "c": 12.57}, "sites": [["Rh", "2a", 0, 0, 0], ["Rh", "4i", 0, 0, 0.3392], ["Rh", "4j", 0.5, 0, 0.1673], ["Cu", "2d", 0.5, 0, 0.5], ["Zn", "4h", 0, 0.2539, 0.5], ["Zn", "8l", 0, 0.2484, 0.1674]], "relaxed_in": "r²SCAN", "starting_structure": "a calculated one from the Alexandria database"}, "ground_state": {"method": "r²SCAN", "program": "our DFT code", "energy_above_hull_meV_per_atom": 0, "magnetic_order": "none"}, "run_times": {"this_property": ["Our DFT code, r²SCAN single point with Bader charges (12 atoms, 540 k-points): 61 s on 4 vCPUs (AMD EPYC)."]}}